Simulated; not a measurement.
{"formula": "KSnPS4", "space_group": "P2_1/c", "property": "relaxed structure and formation energy", "method": {"name": "r²SCAN", "program": "dft", "known_error": "On compounds other than oxides and halides in our tests, it missed measured formation enthalpies by 0.06 eV per atom and volumes by 1.6% on average. Its competing phases and elements may have used any of our builds. Put on one zero, their energies agreed within 0.13 meV per atom in nine of ten, but about one magnetic run in fifty ended in another state."}, "notes": ["The values with spin–orbit coupling rest on a further run, with no atom moved. All the others leave it out.", "The hull is built from a list of measured and predicted phases of these elements, in the same method. Most of those were relaxed by a learned potential and then loosely by DFT, which in a few left the potential's cell as it was.", "A label such as S1 counts that element's sites, in the structure's order.", "Our list of phases has no other structure of this formula, so none was compared.", "The gap in r²SCAN is typically 20 to 30% too narrow, by our tests."], "caution": "Some of these results are doubtful; see the notes after them.", "values": {"formation_energy_eV_per_atom": -0.738, "energy_above_hull_meV_per_atom": 0, "cohesive_energy_eV_per_atom": 3.5, "band_gap_eV": 2.12, "gap_is_direct": false, "least_direct_gap_eV": 2.13, "density_g_per_cm3": 2.8, "volume_Å3_per_atom": 26.85, "magnetic_order": "none", "formation_energy_with_spin_orbit_eV_per_atom": -0.735, "band_gap_with_spin_orbit_eV": 2.1, "least_direct_gap_with_spin_orbit_eV": 2.11, "dimensions_of_bonding": 3, "is_polar": false, "nearest_neighbours_Å": {"P–S": 2.01, "Sn–S": 2.72, "K–S": 3.23}, "neighbours": {"K": "9 S at 3.23 to 3.85 Å [1 more S at 4.43 Å]", "Sn": "5 S at 2.72 to 3.08 Å [1 more S at 3.35 Å]", "P": "4 S (1 at 2.01, 1 at 2.04 and 2 at 2.07 Å)", "S1": "1 P at 2.01 Å, 2 Sn at 3.05 and 3.35 Å and 2 K at 3.31 and 3.43 Å", "S2": "1 P at 2.07 Å, 2 Sn at 2.73 and 3.08 Å and 1 K at 3.55 Å", "S3": "1 P at 2.04 Å, 1 Sn at 2.77 Å (P–S–Sn 91°) and 2 K at 3.23 and 3.39 Å", "S4": "1 P at 2.07 Å, 1 Sn at 2.72 Å (P–S–Sn 95°) and 3 K (1 at 3.40, 1 at 3.44 and 1 at 3.78 Å)"}, "shortest_distances_of_other_pairs_Å": {"K–P": 3.69}, "lowest_mixture_of_other_formulas": [{"formula": "K4P2S6", "space_group": "P2_1/c", "share_of_atoms": 0.429, "formation_energy_eV_per_atom": -1.12, "structure_is_from": "the Materials Project"}, {"formula": "Sn2P2S6", "space_group": "Pc", "share_of_atoms": 0.357, "formation_energy_eV_per_atom": -0.415, "structure_is_from": "the Materials Project"}, {"formula": "SnS2", "space_group": "P-3m1", "share_of_atoms": 0.214, "formation_energy_eV_per_atom": -0.492, "structure_is_from": "the Materials Project"}], "energy_above_that_mixture_meV_per_atom": -5}, "measured": ["Measured at 100 K: a = 6.676 Å, b = 11.981 Å, c = 10.997 Å and β = 127.35° (Banerjee et al., Inorganic Chemistry, 2012; COD 4330848). The relaxed volume is 7.5% larger. In the measured cell, the relaxed fractional coordinates put every atom within 0.17 Å of its measured place.", "Measured on KSnPS4 (phase not stated): density 3.011 g/cm³ (single crystal, 100 K, calculated from X-ray cell).", "Measured: volume 24.97 Å³/atom (100 K, diffraction)."], "structure": {"cell": {"a": 6.928, "b": 12.227, "c": 11.417, "beta": 128.96}, "sites": [["K", "4e", 0.1074, 0.1049, 0.3716], ["Sn", "4e", 0.299, 0.6285, 0.6148], ["P", "4e", 0.3437, 0.1621, 0.1336], ["S", "4e", 0.1293, 0.2354, 0.6458], ["S", "4e", 0.127, 0.0833, 0.9276], ["S", "4e", 0.3886, 0.75, 0.8494], ["S", "4e", 0.4911, 0.5466, 0.1963]], "relaxed_in": "r²SCAN", "before_relaxation": {"source": "a measured one from the Crystallography Open Database", "space_group": "P2_1/c", "cell": {"a": 6.676, "b": 11.981, "c": 10.997, "beta": 127.35}, "sites": [["K", "4e", 0.1095, 0.0978, 0.3711], ["Sn", "4e", 0.3074, 0.6319, 0.6148], ["P", "4e", 0.3559, 0.1604, 0.1287], ["S", "4e", 0.1364, 0.2358, 0.645], ["S", "4e", 0.1369, 0.0772, 0.9237], ["S", "4e", 0.3758, 0.7474, 0.8579], ["S", "4e", 0.4701, 0.5464, 0.1959]]}}, "notes_on_the_results": {"notes": ["DFT reaches this structure both by itself and after a learned potential has taken the relaxation's first steps. No distortion of lower symmetry was looked for, except any that an order of spins or orbitals brings, so the crystal may be unstable against one.", "Its volume ends 8% larger than in the measured structure from which it began, which is beyond the usual error.", "Through its 5 S, Sn shares edges with 1 Sn and 2 P, and a corner with 1 P. Through its 4 S, P shares edges with 2 Sn, and a corner with 1 Sn. That count leaves out K.", "The formation energy is relative to bcc K, grey Sn, black P (measured enthalpies usually start from red P or else from white P, which lies higher) and orthorhombic S₈.", "No moments survive from a start with parallel spins.", "The band gap is indirect, from a point near k = (0.14, 0.02, −0.24) to Γ. At their nearest, the two edges' k-points lie 0.14 Å⁻¹ apart. The least direct gap lies at Γ. Here k is in the reciprocal axes of the conventional cell."]}, "run_times": {"relaxation_and_ground_state": ["r²SCAN single point, 4 runs (28 atoms): from 20 s to 61 s (both of those: 12 k-points, spin-polarised) on 4 vCPUs, summing to 2.4 min.", "r²SCAN relaxation (28 atoms, 12 k-points, 7 steps): 60 s on 4 vCPUs (Intel Xeon Platinum 8488C).", "r²SCAN relaxation (28 atoms, 12 k-points, 7 steps): 32 s on 16 vCPUs (AMD EPYC).", "r²SCAN single point with band energies, 3 runs (28 atoms, 12 k-points): from 27 s (bands at 17 k-points) to 66 s (bands at 22 k-points) on 4 vCPUs, summing to 2.2 min.", "r²SCAN+SOC single point with band energies (28 atoms, 12 k-points, bands at 13 k-points): 1.8 min on 4 vCPUs (Intel Xeon 6975P-C).", "Together these used 38 vCPU-minutes."]}}